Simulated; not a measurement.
{"formula": "La3Pd2In3", "space_group": "P-62m", "property": "plasma frequency and Fermi velocity", "method": {"name": "r²SCAN", "program": "The DFT code and BoltzTraP2 26.3.1", "known_error": "In our tests on 28 metals, its plasma frequencies missed the measured ones by 13% in the median and were mostly too high, most of all in the magnets Fe and FeSn, at 1.7 and 2.6 times the measured."}, "notes": ["BoltzTraP2 interpolated the bands from 228 irreducible k-points. The sums over the Fermi surface are at 300 K, without spin–orbit coupling. The plasma frequency is Drude's, unscreened. All electrons are taken to have one mean free path λ, which isn't calculated. Correlations that make electrons heavier are left out."], "structure": {"cell": {"a": 7.863, "c": 3.969}, "sites": [["La", "3f", 0.4145, 0, 0], ["Pd", "2d", "1/3", "2/3", 0.5], ["In", "3g", 0.7696, 0, 0.5]], "relaxed_in": "r²SCAN", "starting_structure": "a calculated one from the Alexandria database"}, "values": {"plasma_frequency_eV": 3.28, "rms_fermi_velocity_1e5_m_per_s": 3.93, "resistivity_times_mean_free_path_1e-16_ohm_m2": 19.2, "lowest_plasma_frequency_eV": 2.75, "highest_plasma_frequency_eV": 4.14, "resistivity_times_mean_free_path_along_best_axis_1e-16_ohm_m2": 11.4, "resistivity_times_mean_free_path_along_worst_axis_1e-16_ohm_m2": 29.2}, "ground_state": {"method": "r²SCAN", "program": "dft", "energy_above_hull_meV_per_atom": 50, "magnetic_order": "none"}, "notes_on_the_results": {"notes": ["The plasma frequency is 2.75 eV in the ab plane and 4.14 along c, with a root mean square of 3.28. On their own k-mesh, these sums have 0.71 states per eV and atom at the Fermi level.", "The resistivity times λ is 29.2 × 10⁻¹⁶ Ω m² in the ab plane and 11.4 along c, with a harmonic mean of 19.2."]}, "run_times": {"this_property": ["r²SCAN single point with band energies, 2 runs (8 atoms, 250 k-points): 21 s (bands at 49 k-points) and 38 s (bands at 108 k-points) on 4 vCPUs (AMD EPYC).", "r²SCAN single point with band energies, 3 runs (8 atoms, 250 k-points): from 17 s (bands at 228 k-points) to 26 s (bands at 320 k-points) on 16 vCPUs (AMD EPYC), summing to 61 s.", "BoltzTraP2, band interpolation and Boltzmann transport, 3 runs (8 atoms): from 3 s (8 bands, 49 irreducible k-points) to 4 s (6 bands, 228 irreducible k-points) on 4 vCPUs (Intel Xeon), summing to 10 s.", "Together these used 21 vCPU-minutes."]}}